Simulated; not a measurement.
{"formula": "Ti4WRh3", "space_group": "P4/mmm", "property": "relaxed structure and formation energy", "method": {"name": "r²SCAN", "program": "dft", "known_error": "On alloys and other crystals with few anions or none in our tests, it missed measured formation enthalpies by 0.05 eV per atom and volumes by 1.5% on average. Its competing phases and elements may have used any of our builds. Put on one zero, their energies agreed within 0.13 meV per atom in nine of ten, but about one magnetic run in fifty ended in another state."}, "notes": ["A learned potential took the relaxation's first steps, and DFT finished it. No distortion of lower symmetry was looked for, except any that an order of spins or orbitals brings, so the crystal may be unstable against one.", "The values with spin–orbit coupling rest on a further run, with no atom moved. All the others leave it out.", "The hull is built from a list of measured and predicted phases of these elements, in the same method. Most of those were relaxed by a learned potential and then loosely by DFT, which in a few left the potential's cell as it was.", "In our tests the cohesive energies of 22 transition metals missed by 0.4 eV per atom on average, and a compound carries its elements' errors in proportion.", "The states at the Fermi level are averaged over about 0.1 eV.", "A label such as Ti1 counts that element's sites, in the structure's order.", "The formation energy is relative to ω-Ti (lower in r²SCAN than its usual form), bcc W and fcc Rh.", "Our list of phases has no other structure of this formula, so none was compared."], "structure": {"cell": {"a": 3.127, "c": 12.287}, "sites": [["Ti", "2g", 0, 0, 0.1244], ["Ti", "2g", 0, 0, 0.3758], ["W", "1c", 0.5, 0.5, 0], ["Rh", "1d", 0.5, 0.5, 0.5], ["Rh", "2h", 0.5, 0.5, 0.258]], "relaxed_in": "r²SCAN", "before_relaxation": {"source": "a calculated one from the Alexandria database", "space_group": "P4/mmm", "cell": {"a": 3.149, "c": 12.307}, "sites": [["Ti", "2g", 0, 0, 0.1245], ["Ti", "2g", 0, 0, 0.3756], ["W", "1c", 0.5, 0.5, 0], ["Rh", "1d", 0.5, 0.5, 0.5], ["Rh", "2h", 0.5, 0.5, 0.2577]]}}, "values": {"formation_energy_eV_per_atom": -0.64, "energy_above_hull_meV_per_atom": 31, "cohesive_energy_eV_per_atom": 6.02, "band_gap_eV": 0.0, "states_at_fermi_level_per_eV_per_atom": 0.81, "unenhanced_sommerfeld_coefficient_mJ_per_K2_per_mol_of_atoms": 1.91, "density_g_per_cm3": 9.45, "volume_Å3_per_atom": 15.02, "magnetic_order": "none", "formation_energy_with_spin_orbit_eV_per_atom": -0.635, "band_gap_with_spin_orbit_eV": 0.0, "states_at_fermi_level_with_spin_orbit_per_eV_per_atom": 0.82, "dimensions_of_bonding": 3, "is_polar": false, "nearest_neighbours_Å": {"Ti–Rh": 2.64, "Ti–W": 2.69}, "neighbours": {"Ti1": "4 W at 2.69 Å, 4 Rh at 2.75 Å and 6 Ti (1 at 3.06, 1 at 3.09 and 4 at 3.13 Å)", "Ti2": "8 Rh (4 at 2.64 and 4 at 2.69 Å) and 6 Ti (1 at 3.05, 1 at 3.09 and 4 at 3.13 Å)", "W": "8 Ti at 2.69 Å, 4 W at 3.13 Å and 2 Rh at 3.17 Å", "Rh1": "8 Ti at 2.69 Å and 6 Rh (2 at 2.97 and 4 at 3.13 Å)", "Rh2": "8 Ti (4 at 2.64 and 4 at 2.75 Å), 5 Rh (1 at 2.97 and 4 at 3.13 Å) and 1 W at 3.17 Å"}, "lowest_mixture_of_other_formulas": [{"formula": "TiRh", "space_group": "Cmcm", "share_of_atoms": 0.5, "formation_energy_eV_per_atom": -0.814, "structure_is_by_analogy": true}, {"formula": "Ti2W2Rh", "space_group": "I4/mmm", "share_of_atoms": 0.312, "formation_energy_eV_per_atom": -0.444, "structure_is_by_analogy": true}, {"formula": "Ti2Rh", "space_group": "I4/mmm", "share_of_atoms": 0.188, "formation_energy_eV_per_atom": -0.667, "structure_is_from": "the Materials Project"}], "energy_above_that_mixture_meV_per_atom": 31}, "notes_on_the_results": {"notes": ["No lower state came from starting with parallel or opposed spins."]}, "run_times": {"relaxation_and_ground_state": ["The learned potential PET-MAD, first guess at the structure, which DFT may not use (8 atoms): 13 s on 4 vCPUs (AMD EPYC).", "r²SCAN single point, 10 runs: from 7 s (8 atoms, 256 k-points, light settings) to 30 s (16 atoms, 128 k-points, spin-polarised, light settings) on 4 vCPUs (AMD EPYC), summing to 3.0 min.", "r²SCAN single point (16 atoms, 128 k-points, spin-polarised, light settings): 15 s on 16 vCPUs (AMD EPYC).", "r²SCAN relaxation (8 atoms, 288 k-points, 5 steps): 14 s on 4 vCPUs (AMD EPYC).", "r²SCAN single point with band energies (8 atoms, 392 k-points, bands at 198 k-points): 21 s on 4 vCPUs (AMD EPYC).", "r²SCAN single point with density of states (8 atoms, 243 k-points, 1,944-point k-mesh for the density of states): 19 s on 4 vCPUs (AMD EPYC).", "r²SCAN+SOC single point with density of states (8 atoms, 243 k-points, 1,944-point k-mesh for the density of states): 26 s on 16 vCPUs (AMD EPYC).", "Together these used 27 vCPU-minutes."]}}